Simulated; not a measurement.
{"formula": "Tl2Np2ZrSe6", "space_group": "C2/m", "property": "electric field gradients and quadrupole couplings", "method": {"name": "r²SCAN+rVV10", "program": "dft", "known_error": "In our tests on 74 crystals, none a known magnet or with a U, 83 quadrupole couplings lay typically 10% from the measured ones, but small ones can be far off, and in four salts with nearly degenerate d orbitals Fe's Mössbauer splittings were mostly 1.6 to 3 times too large."}, "notes": ["The gradients are for atoms at rest. Vzz is the tensor's principal value of largest size. A coupling is the size of eQVzz/h, for the isotope's tabulated quadrupole moment Q (Stone, IAEA, INDC(NDS)-0833, 2021). A site's number counts its element's sites in the structure's order.", "Spin–orbit coupling is left out, which can move the gradients at and beside Tl and Np. In our tests it moved some heavy elements' by next to nothing, and Bi's in Bi₂Se₃ by over half.", "We haven't compared a gradient at Tl with measurement, so the known error doesn't cover it.", "The gradients are those of the magnetic state, whose order, uneven filling of the orbitals or slight distortion can give a site a gradient or an asymmetry that the structure's symmetry forbids. Where it makes a site's atoms differ, the largest is given. An NQR line leaves out the hyperfine field of that order, which would split it.", "The remaining notes are on the crystal's structure and ground state.", "A partly filled 5f shell has several states in r²SCAN, and a calculation can end in one that is up to 0.1 eV per atom above the lowest, with another gap and another ranking of the magnetic orders.", "The ground state's moments on neptunium are the spins alone, without the orbital moments that spin–orbit coupling brings. The real moments on neptunium, and their order, may be quite different, or they may vanish.", "r²SCAN puts the filled 5f levels of neptunium too high and the empty ones too low, so the real gap may be much wider than r²SCAN's.", "The ground state's two gaps alone don't show whether spin–orbit coupling has inverted the bands.", "With spin–orbit coupling a gap in r²SCAN+rVV10 is usually too narrow, unless the bands are inverted, so it needn't be nearer the real one than the gap without.", "r²SCAN+rVV10 can choose the wrong magnetic order, or give one to a crystal that really has none."], "caution": "Some of these results are doubtful; see the notes after them.", "values": {"sites": {"Tl": {"Vzz_1e21_V_per_m2": -5.8, "asymmetry": 0.01}, "Np": {"Vzz_1e21_V_per_m2": null}, "Zr": {"Vzz_1e21_V_per_m2": -1.06, "asymmetry": 0.47, "Vzz_axis": "along c", "isotope": "91Zr", "quadrupole_coupling_size_MHz": 4.51, "highest_NQR_line_MHz": 1.3}, "Se1": {"Vzz_1e21_V_per_m2": 3.29, "asymmetry": 0.13}, "Se2": {"Vzz_1e21_V_per_m2": -4.95, "asymmetry": 0.93}}}, "structure": {"cell": {"a": 7.155, "b": 12.312, "c": 8.005, "beta": 107.84}, "sites": [["Tl", "4g", 0, 0.1715, 0], ["Np", "4h", 0, 0.3332, 0.5], ["Zr", "2c", 0, 0, 0.5], ["Se", "4i", 0.2401, 0, 0.2929], ["Se", "8j", 0.228, 0.1555, 0.7054]], "relaxed_in": "r²SCAN+rVV10", "starting_structure": "a calculated one from the Alexandria database"}, "ground_state": {"method": "r²SCAN+rVV10", "program": "dft", "energy_above_hull_meV_per_atom": 27, "magnetic_order": "ferromagnetic", "kind_of_order_is_decided_in_this_method": false}, "notes_on_the_results": {"notes": ["In 10²¹ V/m², Vzz comes out as +12.2 (asymmetry 0.08) at Np. That isn't given as a value, since the f shell may be partly filled, and this calculation can't be relied on for which of its orbitals are filled.", "Where the asymmetry is near 1, Vzz's sign and axis say little.", "The remaining notes are on the crystal's structure and ground state.", "The magnetic order is undecided, since the lowest states are too close to rank with confidence."]}, "run_times": {"this_property": ["r²SCAN+rVV10 single point with electric field gradients (11 atoms, 162 k-points, spin-polarised): 1.8 min on 16 vCPUs (Intel Xeon)."]}}